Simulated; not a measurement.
{"formula": "Y3Mg3PtAu2", "space_group": "P-62m", "property": "Bader charges", "method": {"name": "r²SCAN, with Bader's analysis of the density", "program": "our DFT code", "known_error": "In our tests on over 100 crystals, our DFT code's and VASP's mean charges of an element differed by 0.01 e in the median, and by about 0.3 e at most, in perchlorates, where our DFT code's match a calculation with all the electrons."}, "notes": ["A Bader charge is not an oxidation state: in a salt it's usually smaller, and in an alloy it also counts how the atoms share the space.", "Our own script averages the atoms' charges, and gives any maximum of the density on a bond between two like atoms of a non-metal or metalloid to those atoms.", "Electrons between the atoms, as in an electride, count as an atom's unless the density has a maximum there.", "The values leave out spin–orbit coupling."], "values": {"mean_charges_e": {"Y": 1.67, "Mg": 1.41, "Pt": -3.72, "Au": -2.76}, "mean_basin_volumes_Å3": {"Y": 16.9, "Mg": 7.5, "Pt": 45.8, "Au": 40.4}}, "structure": {"cell": {"a": 7.473, "c": 4.135}, "sites": [["Y", "3f", 0.4048, 0, 0], ["Mg", "3g", 0.7599, 0, 0.5], ["Pt", "1a", 0, 0, 0], ["Au", "2d", "1/3", "2/3", 0.5]], "relaxed_in": "r²SCAN", "starting_structure": "a calculated one from the Open Quantum Materials Database"}, "ground_state": {"method": "r²SCAN", "program": "our DFT code", "energy_above_hull_meV_per_atom": 10, "magnetic_order": "none"}, "run_times": {"this_property": ["Our DFT code, r²SCAN single point with Bader charges (9 atoms, 588 k-points): 36 s on 4 vCPUs (AMD EPYC)."]}}